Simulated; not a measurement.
{"formula": "Mo8O23", "space_group": "P2/c", "property": "band gap and magnetic moments under pressure", "method": {"name": "r²SCAN+U (U = 2.7 eV on Mo), from cells of slightly less and more volume with the shape and atoms relaxed, at 0 K", "program": "dft", "known_error": "In our tests of r²SCAN on nine mostly stiff crystals without moments, the gap's dE/d ln V was on average 1.0 eV from the measured one and its dE/dP 7 meV per GPa, though a soft crystal's error per GPa can be many times that, and those tests say nothing of a magnet's slopes."}, "notes": ["The remaining notes are on the crystal's structure and ground state.", "r²SCAN+U can choose the wrong magnetic order, or give one to a crystal that really has none."], "caution": "The crystal's structure or ground state is in some doubt; see the notes after the results.", "structure": {"cell": {"a": 13.435, "b": 4.057, "c": 17.023, "beta": 106.37}, "sites": [["Mo", "4g", 0.0653, 0.0851, 0.4179], ["Mo", "4g", 0.1836, 0.0825, 0.7455], ["Mo", "4g", 0.3156, 0.088, 0.0804], ["Mo", "4g", 0.445, 0.0913, 0.9029], ["O", "2a", 0, 0, 0], ["O", "4g", 0.0656, -0.0065, 0.1644], ["O", "4g", 0.0671, 0.4967, 0.9158], ["O", "4g", 0.1298, -0.007, 0.3297], ["O", "4g", 0.1917, 0.4975, 0.2454], ["O", "4g", 0.2006, -0.0033, 0.4969], ["O", "4g", 0.2627, 0.0148, 0.1646], ["O", "4g", 0.3205, 0.4917, 0.5776], ["O", "4g", 0.326, -0.0107, 0.3274], ["O", "4g", 0.4106, 0.0025, 0.0038], ["O", "4g", 0.4469, 0.4877, 0.4074], ["O", "4g", 0.4573, -0.0103, 0.1515]], "relaxed_in": "r²SCAN+U (U = 2.7 eV on Mo)", "starting_structure": "a measured one from the Crystallography Open Database"}, "values": {"gap_slope_with_pressure_meV_per_GPa": -61.6, "gap_slope_with_log_volume_eV": 5.26, "least_direct_gap_slope_with_log_volume_eV": 5.16, "log_moment_slope_with_log_volume": 1.82, "hydrostatic_bulk_modulus_GPa": 85.4}, "ground_state": {"method": "r²SCAN+U", "program": "dft", "energy_above_hull_meV_per_atom": 0, "band_gap_eV": 0.74, "magnetic_order": "antiferromagnetic"}, "notes_on_the_results": {"notes": ["With 2% less and more volume (steps of 0.02 in ln V), and the shape and atoms relaxed, in the same magnetic order, the pressure changes by +1.93 and −1.49 GPa, which is a bulk modulus of 85.4 GPa. Each 1% of volume changes a by 0.09%, b by 0.69% and c by 0.22%, and the angles too.", "The r²SCAN+U gap changes by −118 meV when squeezed and by +92 meV when stretched, so dE/d ln V is 5.26 eV and dE/dP is −61.6 meV per GPa.", "The least direct gap changes by −114 meV when squeezed and by +93 meV when stretched, so its dE/d ln V is 5.16 eV and its dE/dP is −60.4 meV per GPa.", "The integral of the spin density's size, which is 0.05 μB per atom, changes by −3.74% when squeezed and by +3.54% when stretched, so d ln m/d ln V is 1.82.", "The remaining notes are on the crystal's structure and ground state.", "Where a spin is spread over several atoms, as here, the gap in r²SCAN+U was mostly from a tenth to nearly all of HSE06's in our tests."]}, "run_times": {"this_property": ["r²SCAN+U relaxation in a fixed cell, 9 runs (62 atoms, 48 k-points, spin-polarised): from 5.4 min (5 steps) to 12 min (7 steps) on 16 vCPUs (AMD EPYC), summing to 73 min.", "r²SCAN+U single point with band energies, 3 runs (62 atoms, 48 k-points, spin-polarised): from 2.8 min (bands at 35 k-points) to 3.0 min (bands at 34 k-points) on 16 vCPUs (AMD EPYC), summing to 8.8 min.", "Together these used 22 vCPU-hours."]}}